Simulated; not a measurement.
{"formula": "Ga2TeS2", "space_group": "I4_1md", "property": "point defect", "of": {"defect": "F on S's site"}, "method": {"name": "HSE06 supercell at one k-point, with the atoms held where r²SCAN+rVV10 left them after a search in PBEsol, and corrected for its size", "program": "VASP 6.6.1, with our DFT code for the band gap and the permittivities, and pydefect 0.10.1 for the correction", "known_error": "Twenty donors' levels were 0.13 eV from measured ones on average, but the eight deeper than 0.1 eV were 0.3 off and the worst 1.2."}, "notes": ["Charges from +1 to −3 were calculated, in a supercell of 50 atoms whose images lie 10.1 Å apart. There, at one mean-value k-point, away from Γ, VASP relaxed 20 defect structures with PBEsol, and then, with r²SCAN+rVV10, the best at each charge that the defect held. A relaxation stops, often at its first step in the second functional, once it is predicted to gain under 4 meV more in the first or 8 meV in the second, and that gain is counted. One that runs out of steps may have up to 50 meV left. The size correction (after Kumagai and Oba) uses a static permittivity of 7.4 to 9.1 by axis.", "Only the nearest neighbours are listed, so longer bonds may be left out.", "The remaining notes are on the crystal's structure and ground state.", "The gap in r²SCAN+rVV10 is typically 20 to 30% too narrow, by our tests.", "With spin–orbit coupling a gap in r²SCAN+rVV10 is usually too narrow, so it needn't be nearer the real one than the gap without."], "caution": "Some of these results are doubtful; see the notes after them.", "structure": {"cell": {"a": 7.079, "c": 10.117}, "sites": [["Ga", "8b", 0, 0.2222, 0], ["Te", "4a", 0, 0, 0.5883], ["S", "8b", 0, 0.2579, 0.2248]], "relaxed_in": "r²SCAN+rVV10", "starting_structure": "a calculated one from the Materials Project"}, "values": {"host_band_gap_eV": 3.02, "stable_charges": [1, -1], "transition_levels": [{"charges": "+1/-1", "above_valence_band_eV": 1.62, "below_conduction_band_eV": 1.4}]}, "ground_state": {"method": "r²SCAN+rVV10", "program": "our DFT code", "energy_above_hull_meV_per_atom": 0, "magnetic_order": "none"}, "notes_on_the_results": {"notes": ["VASP then ran HSE06 on five of the defect's structures and on the perfect cell, with the atoms held. Those are the states that were stable in r²SCAN or might become so, and the hybrid hasn't tested any other charge. The valence-band top is the perfect cell's highest level, moved by r²SCAN's step from its k-point to the true top, and the gap of 3.0 eV is HSE06's by our DFT code. These values leave out spin–orbit coupling, which narrows the ground state's gap by 0.12 eV.", "As the Fermi level rises through the gap, the defect's charge goes from +1 to −1. (+1/−1) lies 1.62 eV above the valence-band top and 1.40 eV below the conduction-band bottom. It takes more than one electron at once (negative U), and there the charge 0 lies 0.38 eV higher.", "Counting from the valence-band top, the study from r²SCAN+rVV10's energies, in the same gap, has (+1/−1) at 1.51 eV.", "At a charge of +1, it has 2 Ga at 1.95 to 2.01 Å, where S had 3 Ga at 2.29 to 2.34 Å (of which 1 Ga is now 2.96 Å away), and lies 0.7 Å off the site. At a charge of −1, it has 2 Ga at 1.88 to 2.20 Å, where S had 3 Ga at 2.29 to 2.34 Å (of which 1 Ga is now 2.95 Å away), and lies 1.2 Å off the site.", "HSE06 often makes so wide a gap too narrow, by a few tenths of an eV or, in the widest, by over 2 eV, so levels may lie further from one edge or both than is given, and one just inside the true gap may be missed."]}, "run_times": {"this_property": ["Our DFT code, r²SCAN single point, 2 runs (10 atoms): 7 s (75 k-points) and 13 s (144 k-points) on 4 vCPUs.", "Our DFT code, r²SCAN single point with band energies, 3 runs (10 atoms, 75 k-points): from 12 s (bands at 4 k-points) to 16 s (bands at 43 k-points) on 4 vCPUs, summing to 42 s.", "Our DFT code, HSE06 single point with band energies (10 atoms, 75 k-points, bands at 2 k-points): 81 s on 16 vCPUs (AMD EPYC).", "Our DFT code, r²SCAN DFPT Γ-point phonons, permittivity and Born charges with their ground state (10 atoms, 75 k-points, further k-points of its own for the field's response): 33 s on 16 vCPUs (AMD EPYC).", "pydefect, finite-size charge corrections, 28 runs: 2 to 4 s each on 4 vCPUs, summing to 73 s.", "Its runs, timed or not, include those on the perfect crystal, and the semilocal search for the defect's structures."]}}